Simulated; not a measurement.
{"formula": "CuNiV4O12", "space_group": "C2", "property": "magnetic ordering temperature, exchange couplings and magnons", "method": {"name": "r²SCAN+U (U = 3 eV on Cu, 2.4 eV on Ni and 1 eV on V) fit to collinear orders' energies, with a classical Monte Carlo", "program": "The DFT code and UppASD 6.0.2", "known_error": "On oxides and fluorides with a U it was mostly too low, and came within a quarter of the measured ordering temperature for 7 of 9 in our first test but only 1 of 11 in a second, where it gave 0.1 to 2 times the measured one, and it was far too high for a ferromagnetic iodide."}, "notes": ["These values belong to the calculated collinear order, which may well not be the real one, and another order would have others.", "The couplings are from the energies of collinear orders, with the relaxed crystal held. 15 runs were made, in cells of up to 36 atoms. The k-meshes have 24 to 45 points.", "Without a U, this fit gave KCuF₃ five times its measured temperature, so with spins on Cu its temperatures may be far too high.", "The Curie–Weiss temperature is much rougher than an ordering temperature, and can have the wrong sign where couplings compete.", "A coupling's neighbours are the number of such pairs that an atom of its first site has, on average.", "With a U the couplings and magnons may still be too strong. Classical spins order too low, which can hide that in the temperature.", "The remaining notes are on the crystal's structure and ground state.", "In our tests on ten oxides and oxychlorides of divalent Cu, the gap in r²SCAN with a U missed measured ones by 0.4 eV on average, and was from 1.0 too narrow to 0.4 too wide.", "r²SCAN+U can choose the wrong magnetic order, or give one to a crystal that really has none.", "Where Cu is beyond divalent, the gap and the moments can be false: r²SCAN with a U gave both to LaCuO₃, whose films are paramagnetic metals (Wang et al., arXiv:2504.07369, 2025)."], "caution": "The crystal's structure or ground state is in some doubt; see the notes after the results.", "values": {"curie_temperature_K": 4.7, "mean_field_temperature_K": 7.1, "curie_weiss_temperature_K": 7.1, "model_keeps_the_order": true, "magnon_bandwidth_meV": 4.5, "spin_wave_stiffness_meV_Å2": 8.2, "exchange_stiffness_pJ_per_m": 0.04, "mean_spins_with_what_they_induce_μB": {"Cu": 1.0, "Ni": 2.0}, "chief_couplings": [{"pair": "Cu–Ni", "distance_Å": 3.24, "neighbours": 2, "J_meV": 0.31}, {"pair": "Cu–Ni", "distance_Å": 5.63, "neighbours": 2, "J_meV": -0.01}, {"pair": "Cu–Cu", "distance_Å": 5.82, "neighbours": 2, "J_meV": -0.03}, {"pair": "Cu–Cu", "distance_Å": 6.57, "neighbours": 4, "J_meV": 0.15}, {"pair": "Ni–Ni", "distance_Å": 6.57, "neighbours": 4, "J_meV": 0.38}]}, "structure": {"cell": {"a": 9.777, "b": 8.771, "c": 5.823, "beta": 109.46}, "sites": [["Cu", "2a", 0, -0.0022, 0], ["Ni", "2b", 0, 0.8359, 0.5], ["V", "4c", 0.1997, 0.5063, 0.4836], ["V", "4c", 0.2051, 0.3233, 0.9919], ["O", "4c", 0.1107, 0.8375, 0.8905], ["O", "4c", 0.1205, 0.0027, 0.4224], ["O", "4c", 0.1352, 0.4246, 0.1878], ["O", "4c", 0.1421, 0.4015, 0.6978], ["O", "4c", 0.1436, 0.6838, 0.4709], ["O", "4c", 0.148, 0.1453, 0.9825]], "relaxed_in": "r²SCAN+U (U = 3 eV on Cu, 2.4 eV on Ni and 1 eV on V)", "starting_structure": "a calculated one from the Materials Project"}, "ground_state": {"method": "r²SCAN+U", "program": "dft", "energy_above_hull_meV_per_atom": 8, "magnetic_order": "ferromagnetic", "kind_of_order_is_decided_in_this_method": false}, "notes_on_the_results": {"notes": ["They are fitted to E = −Σ J e·e over pairs of unit vectors, so a positive J favours parallel spins. There are 7 couplings, out to 7.1 Å, which take in those of longer bonds. Of the couplings, 2 are too small to tell from none, and taken as none. The fit misses the energies by 0.01 meV per spin, where those energies span 1.7 meV per spin.", "All of one atom's couplings add up to: Cu +1.13, Ni +2.15 meV.", "In the model this order is stable against every small turn, so no spiral, canting or other order lies lower.", "The magnons are from linear spin-wave theory without anisotropy. Their stiffness is the geometric mean of three principal values that run from 2.4 to 17 meV Å².", "With the same couplings, quantum spins that all had one S would have mean-field and Curie–Weiss temperatures (S + 1)/S times as large as these classical ones. But the model's moments differ in size, and if the real spins do too, no such factor holds.", "The remaining notes are on the crystal's structure and ground state.", "The magnetic order is undecided, since the lowest states are too close to rank with confidence."]}, "run_times": {"this_property": ["r²SCAN+U single point, 2 runs (18 atoms, 45 k-points, spin-polarised): 32 to 44 s each on 4 vCPUs (AMD EPYC).", "r²SCAN+U single point, 13 runs (36 atoms, 24 k-points, spin-polarised): 26 to 52 s each on 16 vCPUs (AMD EPYC), summing to 8.0 min.", "UppASD, classical Heisenberg Monte Carlo temperature scan with the model's ground state and spin waves (2 spins and 9 couplings per cell, supercells of some thousands of spins): 25 s on 16 vCPUs (AMD EPYC).", "Together these used 2.3 vCPU-hours."]}}